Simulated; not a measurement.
{"formula": "Sr3Ti2O7", "space_group": "I4/mmm", "property": "relaxed structure and ground state", "method": {"name": "PBE0", "program": "dft", "in_general": "The crystal is relaxed with density functional theory in a plane-wave PAW code, using PBE0, a hybrid functional with a quarter of exact exchange, with spin. DFT starts from a learned potential's guess (PET-MAD or PET-OMat) where that lies near the starting structure, and from the starting structure too where the guess goes far. A few collinear magnetic orders are tried wherever a moment survives, and the relaxation keeps the starting symmetry unless such an order lowers it. All this is at 0 K, for perfectly ordered crystals, without zero-point energy, spin–orbit coupling, a Hubbard U or long-range dispersion forces. Here r²SCAN relaxes each crystal first and searches its magnetic orders. PBE0 then relaxes it again on a coarser k-mesh, and its energy is corrected to the usual mesh by the change that r²SCAN shows between the two. In HSE06, where we tested it, that leaves an error of about 2 meV per atom in an insulator, and up to 20 in a metal. Where both functionals give a crystal no moments and a gap of over 0.15 eV, and r²SCAN shows that the coarser mesh displaces its structure, that is corrected in the same way."}, "structure": {"cell": {"a": 3.892, "c": 20.285}, "sites": [["Sr", "2a", 0, 0, 0], ["Sr", "4e", 0, 0, 0.1843], ["Ti", "4e", 0, 0, 0.4025], ["O", "2b", 0, 0, 0.5], ["O", "4e", 0, 0, 0.3069], ["O", "8g", 0, 0.5, 0.0961]], "relaxed_in": "PBE0", "starting_structure": "a measured one from the Crystallography Open Database", "before_relaxation": {"space_group": "I4/mmm", "cell": {"a": 3.899, "c": 20.4}, "sites": [["Sr", "2a", 0, 0, 0], ["Sr", "4e", 0, 0, 0.185], ["Ti", "4e", 0, 0, 0.405], ["O", "2b", 0, 0, 0.5], ["O", "4e", 0, 0, 0.31], ["O", "8g", 0, 0.5, 0.095]]}}, "values": {"volume_Å3_per_atom": 12.8, "density_g_per_cm3": 5.09, "band_gap_eV": 4.22, "least_direct_gap_eV": 4.5, "magnetic_order": "none"}, "measured": ["Measured at an unlisted temperature: a = 3.899 Å and c = 20.400 Å (Roczniki Chemii 33, 239, 1959; COD 1530317). The relaxed volume is 0.9% smaller. In the measured cell, the relaxed fractional coordinates put every atom within 0.07 Å of its measured place."], "notes_on_the_results": {"notes": ["Relaxed Sr₃Ti₂O₇: space group I4/mmm, 12 atoms in the primitive cell, 12.80 Å³ per atom, 5.09 g/cm³", "Neighbours: Sr1 has 12 O at 2.75 Å [SrO₁₂ cuboctahedron]. Sr2 has 9 O (1 at 2.49, 4 at 2.64 and 4 at 2.76 Å). Ti has 6 O (1 at 1.94, 4 at 1.95 and 1 at 1.98 Å) [TiO₆ octahedron]. O1 has 2 Ti at 1.98 Å (180° apart) and 4 Sr at 2.75 Å. O2 has 1 Ti at 1.94 Å and 5 Sr (1 at 2.49 and 4 at 2.76 Å). O3 has 2 Ti at 1.95 Å (178° apart) and 4 Sr (2 at 2.64 and 2 at 2.75 Å). The shortest Sr–Ti distance is 3.27 Å, Sr–Sr 3.74 Å and Ti–Ti 3.89 Å.", "Formation energy: −3.237 eV per atom, from fcc Sr (space group Fm-3m), ω-Ti (space group P6/mmm; PBE0 puts this form 12 meV per atom lower than hcp Ti) and O₂ molecules.", "Magnetism: no moments.", "r²SCAN had relaxed the crystal to 12.91 Å³ per atom.", "Band gap (PBE0): 4.22 eV, indirect, from the zone-boundary point k = (0.5, 0.5, 0) to Γ. The least direct gap is 4.50 eV, at Γ. On this structure r²SCAN's gap is 2.38 eV, and its least direct gap is 2.65 eV. Here k is in the reciprocal axes of the conventional cell."]}, "run_times": {"this_calculation": ["r²SCAN single point, 4 runs (12 atoms): from 4 s (49 k-points) to 8 s (256 k-points) on 4 vCPUs, summing to 25 s.", "r²SCAN relaxation (12 atoms, 64 k-points, 5 steps): 7 s on 4 vCPUs (AMD EPYC).", "PBE0 relaxation (12 atoms, 49 k-points, 5 steps): 37 s on 16 vCPUs (AMD EPYC).", "r²SCAN single point with band energies, 2 runs (12 atoms, 64 k-points): 6 s (bands at 20 k-points) and 8 s (bands at 56 k-points) on 4 vCPUs (AMD EPYC).", "PBE0 single point with band energies (12 atoms, 64 k-points, bands at 3 k-points): 14 s on 16 vCPUs (AMD EPYC).", "Together these used 17 vCPU-minutes."]}}